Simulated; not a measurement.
{"formula": "BAs", "space_group": "F-43m", "property": "the gap and the moments in a hybrid functional", "method": {"name": "a hybrid functional, starting from the crystal as relaxed in r²SCAN", "program": "dft", "settings": {"hybrid": "r2SCAN0"}, "run_in": "r²SCAN0", "as_run": ["The DFT code calculated the crystal as relaxed in r²SCAN, with no atom moved, in r²SCAN0, which has 25% exact exchange at every range, with the rest of exchange and correlation from r²SCAN."], "in_general": "Bands and any moments are made self-consistent in the hybrid from the ground state's magnetic order, with atoms held and without spin–orbit coupling. The less a crystal screens, the more exact exchange it needs. In our tests against 125 nonmagnetic solids' measured gaps, HSE06 was mostly nearer where PBE0 gave under 5 eV, which averaged 0.5 too wide. PBE0 was nearer above. Beyond 6.5 eV both fell short. The DFT code gives the levels and the moments, and our own scripts find the band edges among them."}, "notes": ["The DFT code calculated the crystal as relaxed in r²SCAN, with no atom moved, in r²SCAN0, which has 25% exact exchange at every range, with the rest of exchange and correlation from r²SCAN."], "structure": {"cell": {"a": 4.784}, "sites": [["B", "4a", 0, 0, 0], ["As", "4c", 0.25, 0.25, 0.25]], "relaxed_in": "r²SCAN", "starting_structure": "a measured one from the Crystallography Open Database"}, "values": {"band_gap_by_r²SCAN0_in_eV": 2.58}, "notes_on_the_results": {"notes": ["Band gap (r²SCAN0): 2.58 eV, indirect, from Γ to a point near k = (0.78, 0, 0). The least direct gap is 4.82 eV, at Γ. r²SCAN's own gap is 1.38 eV, and its least direct gap is 3.44 eV. Here k is in the reciprocal axes of the conventional cell."]}, "run_times": {"this_calculation": ["r²SCAN0 single point with band energies (2 atoms, 8×8×8 k-mesh, bands at 2 k-points): 5 s on 16 vCPUs (Intel Xeon)."]}}